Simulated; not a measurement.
{"formula": "Sr7CaTi8O24", "space_group": "Pm-3m", "property": "effective masses", "method": {"name": "r²SCAN without spin–orbit coupling or phonons, as the bare bands' conductivity masses, averaged over each edge's carriers at 300 K", "program": "The DFT code and BoltzTraP2 26.3.1", "known_error": "In our tests against HSE06 with spin–orbit coupling, r²SCAN's mean masses were 8% off for the electrons of 12 semiconductors and 13% off for the holes of nine, which were mostly too light."}, "notes": ["The distance to the next band is the least at one k-point, among the states within 0.1 eV of the edge.", "The calculated cell is nearly 8 copies of a smaller one. That folds the bands, so the next band can be the same one, brought from another wavevector.", "The remaining notes are on the crystal's structure and ground state.", "The gap in r²SCAN is typically 20 to 30% too narrow, by our tests."], "values": {"electron_mass_mₑ": 0.69, "electron_density_of_states_mass_mₑ": 2.3, "effective_density_of_conduction_states_at_300_K_per_cm3": 8.8e+19, "distance_to_the_next_conduction_band_eV": 0.0, "hole_mass_mₑ": 1.9, "hole_density_of_states_mass_mₑ": 5.2, "effective_density_of_valence_states_at_300_K_per_cm3": 3e+20, "distance_to_the_next_valence_band_eV": 0.0}, "structure": {"cell": {"a": 7.8}, "sites": [["Sr", "1a", 0, 0, 0], ["Sr", "3c", 0, 0.5, 0.5], ["Sr", "3d", 0.5, 0, 0], ["Ca", "1b", 0.5, 0.5, 0.5], ["Ti", "8g", 0.2508, 0.2508, 0.2508], ["O", "12i", 0, 0.2508, 0.2508], ["O", "12j", 0.5, 0.2519, 0.2519]], "relaxed_in": "r²SCAN", "starting_structure": "a calculated one from the Materials Project"}, "ground_state": {"method": "r²SCAN", "program": "dft", "energy_above_hull_meV_per_atom": 9, "magnetic_order": "none"}, "notes_on_the_results": {"notes": ["Three bands meet at the conduction bottom, to within 5 meV.", "Three bands meet at the valence top, to within 5 meV."]}, "run_times": {"this_property": ["r²SCAN single point with band energies, 6 runs (40 atoms, 3×3×3 k-mesh): from 9 s (bands at 10 k-points) to 85 s (bands at 320 k-points) on 16 vCPUs (AMD EPYC), summing to 4.7 min.", "BoltzTraP2, band interpolation and Boltzmann transport (40 atoms, 15 bands, 320 irreducible k-points): 6 s on 4 vCPUs (Intel Xeon).", "Together these used 75 vCPU-minutes."]}}